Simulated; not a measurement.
{"subject": "Segregation of H as an interstitial to the (110) twin boundary of NiSi (MnP type)", "series": ["Guests as interstitials at the (110) twin boundary of NiSi (MnP type), in which the guest changes", "H as an interstitial at the grain boundaries of NiSi (MnP type), in which the boundary changes"], "method": "Plane-wave PAW r²SCAN, at a cutoff of 510 eV, with no spin–orbit coupling, zero-point energy or entropy. The periodic cell has 144 sites and one guest for every 0.68 nm² of the boundary, 8.3 Å from its images. Its size is fixed, and its second boundary, whose atoms are held, is 12.5 Å away. The learned potential PET-MAD proposed forms at the boundary from 66 starts. r²SCAN relaxed 15 of those forms, mostly the likeliest to be lowest. The perfect crystal, in a cell of 96 sites, was searched likewise. The potential also started the guest on the host's sites, with that atom pushed into a hole or onto the face, and in further holes. Forms that DFT found lower from those are included. Throughout, the perfect crystal included, the guest is an added atom. It may prefer another sort of site, which isn't compared here. A guest beside a vacancy wasn't tried, and a large one may lie lower there. Relaxations ran to 0.015 eV/Å, looser than the program's default, on 6 k-points with a Gaussian smearing of 0.25 eV. Each energy is a single point on 36 k-points, at a smearing of 0.15 eV, with a search for lower electronic states, extrapolated to no smearing. In those the program solves a few k-points and interpolates to the rest, which isn't its default, and the search's trials take a coarser mesh. The other cells' meshes are about as dense. The other methods are such single points on r²SCAN's lowest structures, scaled to their own volume of NiSi: PBEsol (480 eV, lengths × 0.9978) and RPBE (480 eV, lengths × 1.0162). Neighbours are an element's atoms up to 1.25 times as far as its nearest. A segregation energy is a form's energy less that of the guest's lowest form in the perfect crystal, so a negative one means that the boundary binds it. Whether the guest would dissolve or precipitate isn't tested.", "known_errors": "In our tests on 6 cases in conducting compounds, twice the area moved the lowest segregation energy by 0.03 eV on average (3% of the mean size, and at most 0.05 eV), and the change in the work of separation by 0.02 eV on average (2% of the mean size, and at most 0.03 eV). Harder searches on other potentials found a form over 0.05 eV lower, in the bulk or at the boundary, in 1 of 20 random cases, and on the faces in 1 of 20. The wider cells were of NiAl, RuAl and TiN, the searches were in those, ZrN and TaN, and neither had a silicide or an antisite. An added guest in a conducting compound has many forms. ", "lab_check": "Too few measurements could be compared to pass or fail our segregation energies in conducting compounds. Against the only one, a loosely measured free energy in NiAl, r²SCAN bound the guest too strongly, by 438% of the measured size.", "clean_boundary": {"method": "r²SCAN", "crystal": "MnP type", "disorientation_deg": 66.63, "energy_J_m2": 0.647, "excess_volume_A": -0.05, "work_of_separation_J_m2": 3.24, "roomiest_hole_radius_A": 1.94, "roomiest_hole_radius_in_the_bulk_A": 1.93, "repeat_in_coincidence_cells": 1, "found_by": "A search of 999 trials on interatomic potentials, ranked by the learned PET-MAD, varied the grains' slide, the boundary's number of atoms and its repeat, at the crystal's composition. r²SCAN relaxed the lowest candidates, and this is the lowest of those that ended soundly, or the simplest that ties with it."}, "in_the_perfect_crystal": [{"form": "interstitial", "r²SCAN": {"nearest_site_of_the_clean_cell_A": 1.66, "guest_to_neighbours_A": {"Ni": [1.67, 1.74, 1.74], "Si": [1.9, 1.99]}, "guest_Voronoi_volume_A3": 7.3, "largest_move_of_the_host_A": 0.15, "guest_Bader_charge_e": -0.29}}, {"form": "interstitial", "r²SCAN": {"nearest_site_of_the_clean_cell_A": 1.58, "guest_to_neighbours_A": {"Ni": [1.59, 1.6], "Si": [1.82, 1.82]}, "guest_Voronoi_volume_A3": 7.4, "largest_move_of_the_host_A": 0.17, "guest_Bader_charge_e": -0.45, "above_the_lowest_eV": 0.24}}], "at_the_boundary": [{"form": "interstitial, 2.6 Å from the plane", "such_places_per_nm2": 5.88, "r²SCAN": {"nearest_site_of_the_clean_cell_A": 1.66, "guest_to_neighbours_A": {"Ni": [1.66, 1.73, 1.82], "Si": [1.89, 1.98]}, "guest_Voronoi_volume_A3": 7.5, "largest_move_of_the_host_A": 0.17, "guest_Bader_charge_e": -0.29, "segregation_energy_eV": -0.06}}, {"form": "interstitial, 0.8 Å from the plane", "such_places_per_nm2": 5.88, "r²SCAN": {"nearest_site_of_the_clean_cell_A": 1.58, "guest_to_neighbours_A": {"Ni": [1.59, 1.61], "Si": [1.77, 2.14]}, "guest_Voronoi_volume_A3": 7.8, "largest_move_of_the_host_A": 0.16, "guest_Bader_charge_e": -0.41, "segregation_energy_eV": -0.06}}, {"form": "interstitial, 1.6 Å from the plane", "such_places_per_nm2": 5.88, "r²SCAN": {"nearest_site_of_the_clean_cell_A": 1.64, "guest_to_neighbours_A": {"Ni": [1.65, 1.68, 1.78], "Si": [2.02, 2.07, 2.39, 2.47]}, "guest_Voronoi_volume_A3": 7.4, "largest_move_of_the_host_A": 0.17, "guest_Bader_charge_e": -0.23, "segregation_energy_eV": -0.05}}, {"form": "interstitial, 2.8 Å from the plane", "such_places_per_nm2": 5.88, "r²SCAN": {"nearest_site_of_the_clean_cell_A": 1.64, "guest_to_neighbours_A": {"Ni": [1.66, 1.73, 1.74], "Si": [1.88, 2.02]}, "guest_Voronoi_volume_A3": 7.4, "largest_move_of_the_host_A": 0.17, "guest_Bader_charge_e": -0.32, "segregation_energy_eV": -0.04}}, {"form": "interstitial, 2.0 Å from the plane", "such_places_per_nm2": 5.88, "r²SCAN": {"nearest_site_of_the_clean_cell_A": 1.47, "guest_to_neighbours_A": {"Ni": [1.58, 1.59], "Si": [1.86, 2.24, 2.27]}, "guest_Voronoi_volume_A3": 8.0, "largest_move_of_the_host_A": 0.14, "guest_Bader_charge_e": -0.32, "segregation_energy_eV": -0.04}}, {"form": "interstitial, on the plane", "such_places_per_nm2": 5.88, "r²SCAN": {"nearest_site_of_the_clean_cell_A": 1.55, "guest_to_neighbours_A": {"Ni": [1.63, 1.64, 1.74], "Si": [1.92]}, "guest_Voronoi_volume_A3": 7.3, "largest_move_of_the_host_A": 0.16, "guest_Bader_charge_e": -0.25, "segregation_energy_eV": -0.03}}], "lowest_form": {"segregation_energy_eV": {"r²SCAN": -0.06, "PBEsol": -0.05, "RPBE": -0.06}, "agreement": "In r²SCAN and RPBE the boundary binds the guest. In PBEsol the value is within 0.05 eV of zero. They span 0.01 eV, or 17% of the largest."}, "cohesion": {"method": "The cell is parted at a cut whose work is within 3% of the least that was found for the clean boundary, by 13 Å of vacuum, with a dipole correction, and relaxed. The change in the work of separation is the guest's energy on the faces less that in its lowest form at the boundary (Rice and Wang's measure), so a positive one strengthens it and a negative one embrittles it. This is ideal brittle parting, with no plasticity, and it matters only as far as the guest gathers there. r²SCAN relaxed 6 of the potential's forms on the faces.", "lab_check": "Too few measurements could be compared to pass or fail our changes to cohesion in conducting compounds. r²SCAN had the right sign for 0 of 2 guests that mechanical tests find to strengthen NiAl's boundaries, or for 2 of 2 with the guest left where the cut finds it. No other compound was checked.", "doubts": ["Some of these results are doubtful; see the notes after them."], "with_the_guest_in_its_lowest_form_on_or_just_under_either_face": {"form": "added, 0.5 Å beyond the outermost plane of a face that ends in Ni and Si, near a site of Si, whose atom it has pushed out", "r²SCAN": {"site_without_the_guest": {"neighbours": "3 Ni at a mean 2.29 Å and 3 Si at a mean 2.67 Å"}, "guest_to_the_pushed_atom_A": 4.0, "guest_off_that_site_A": 1.49, "guest_to_neighbours_A": {"Si": [1.65], "Ni": [1.67]}, "largest_move_of_the_host_but_for_the_pushed_atom_A": 0.38, "guest_Bader_charge_e": -0.58, "change_in_work_function_eV": -0.06, "segregation_energy_eV": -1.6}, "change_in_work_of_separation_eV_per_guest": {"r²SCAN": -1.54, "PBEsol": -1.4, "RPBE": -1.41}, "at_this_coverage": {"r²SCAN": {"J_m2": -0.36, "percent_of_the_clean_work": -11.2}}, "agreement": "The methods agree on the sign. In r²SCAN, PBEsol and RPBE it lowers the work of separation of the boundary. They span 0.14 eV, or 9% of the largest."}, "with_the_guest_left_where_that_cut_finds_it": {"form": "added, in the outermost plane of a face that ends in Ni and Si", "r²SCAN": {"guest_to_neighbours_A": {"Ni": [1.58, 1.69]}, "largest_move_of_the_host_A": 0.32, "guest_Bader_charge_e": -0.23, "change_in_work_function_eV": 0.0, "segregation_energy_eV": -1.4}, "change_in_work_of_separation_eV_per_guest": {"r²SCAN": -1.34, "PBEsol": -1.27, "RPBE": -1.17}, "at_this_coverage": {"r²SCAN": {"J_m2": -0.32, "percent_of_the_clean_work": -9.7}}, "agreement": "The methods agree on the sign. In r²SCAN, PBEsol and RPBE it lowers the work of this parting, which isn't the easiest. They span 0.17 eV, or 13% of the largest."}, "notes_on_the_results": {"doubts": ["So its faces are metastable, and the value of a guest that disturbs them is unsure by up to about 0.3 eV."]}}, "structure": {"about": "The lowest form at the boundary, relaxed in r²SCAN, in Å, from the guest outwards. The boundary is normal to z.", "cell": [[5.569, 6.108, 0.0], [-5.569, 6.108, 0.0], [0.0, 0.0, 25.082]], "atoms": "H 0.00 0.00 0.00; Ni -1.66 0.01 0.14; Ni 0.47 -1.00 -1.33; Ni 0.45 0.83 1.56; Si -0.21 -1.50 1.13; Si 1.79 0.74 -0.41; Si -1.05 0.50 -2.28; Si -1.10 2.28 0.66; Ni 1.11 1.31 -2.64; Si 2.63 -1.68 -0.69; Ni 1.12 2.99 0.24; Ni 1.12 -3.09 0.25; Si 2.64 0.11 2.02; Si -0.23 2.88 -1.65; Ni 1.12 -1.29 2.97; Ni -2.38 2.17 -1.28; Si -2.95 -1.68 -0.70; Ni -2.36 -2.15 1.55; Ni -1.68 -1.73 -2.62; Si -2.95 0.12 2.05; Si -0.20 -3.20 -1.65; Ni -1.65 1.81 2.91; Si -0.14 0.42 3.85; Si 1.70 2.54 2.48; Ni 3.95 0.02 0.11; Si -3.89 0.71 -0.39; Si -1.09 -3.87 0.64; Ni 0.41 -0.89 -3.97; Ni 3.22 2.20 -1.31; Ni 3.23 -2.13 1.55; Si -1.10 -2.03 3.49; Si 1.77 -2.58 -3.06; Si 2.56 -0.17 -3.60; Si 1.72 -3.56 2.48; Si -3.03 -0.18 -3.61; Si -0.15 1.37 -4.57; Si -0.14 4.72 1.03; Ni -2.34 -0.29 4.35; Ni -2.31 2.00 -3.93; Si 1.75 3.53 -3.04; Ni 3.89 -1.74 -2.62; Si 4.55 0.48 -2.23; Ni 0.44 2.69 4.39; Ni 3.90 1.81 2.91; Ni 0.46 5.06 -1.32; Ni 3.23 -0.30 4.34; Si -1.07 4.09 3.46; Ni 3.25 2.01 -3.94; Si -1.10 -2.35 -4.87; Ni 0.45 -5.27 1.58; Ni 0.45 -3.42 4.39; Ni 1.11 -4.79 -2.64; Ni -1.66 -0.06 -5.49; Ni 1.12 4.81 2.97; Si 1.73 -1.72 5.27; Si 2.64 1.96 4.83; Ni 1.13 0.54 5.76; Si -2.92 1.96 4.83; Si 1.70 -0.80 -5.90; Si -1.10 3.76 -4.87; Ni 1.14 -3.03 -5.37; Ni 1.14 3.08 -5.37; Si -1.06 -0.21 6.29; Ni -1.66 -2.44 5.74; Ni 0.40 5.22 -3.97; Si -0.16 -4.74 -4.56; Ni 3.91 -0.06 -5.49; Si -3.84 -1.72 5.28; Si -0.14 -5.69 3.85; Ni 0.45 0.91 -6.80; Ni -1.65 3.67 5.73; Si 2.65 1.67 -6.27; Si -0.12 2.26 6.65; Si -3.87 -0.80 -5.91; Si -2.92 1.67 -6.27; Ni -4.44 0.54 5.76; Ni 0.44 -1.62 7.19; Ni -2.34 -2.21 -6.83; Ni -2.33 1.52 7.06; Si -0.12 -3.85 6.65; Si 4.50 -0.21 6.28; Si -1.07 -0.50 -7.72; Si -0.15 -2.94 -7.28; Ni 3.23 -2.21 -6.83; Ni 3.24 1.52 7.06; Si -0.15 3.17 -7.28; Si 1.74 0.09 7.99; Ni 1.13 -1.24 -8.16; Si 2.68 -2.30 7.68; Ni 0.44 4.49 7.19; Si -2.90 -2.30 7.69; Ni -1.66 1.75 -8.21; Ni 0.45 -5.19 -6.79; Ni -1.67 -0.55 8.62; Si -3.83 0.09 7.99; Si 1.71 1.04 -8.70; Si 4.50 -0.50 -7.72; Ni 1.17 2.35 8.59; Si -0.98 1.63 8.95; Ni 3.91 1.75 -8.21; Ni -4.44 -1.24 -8.16; Ni 1.17 -3.76 8.59; Ni 3.90 -0.55 8.62; Si -3.86 1.04 -8.70; Si -0.18 -2.07 9.51; Si 2.65 -2.63 -9.09; Si -2.92 -2.63 -9.09; Ni -2.34 -0.36 -9.63; Ni 0.47 0.15 9.91; Ni 0.45 2.76 -9.58; Si -0.98 -4.48 8.95; Si -0.14 -1.09 -10.07; Ni 0.45 -3.35 -9.58; Ni 3.23 -0.36 -9.63; Si -0.18 4.04 9.51; Ni -2.31 -2.90 9.93; Si -1.05 1.34 -10.51; Ni -2.31 3.20 9.93; Si 2.61 0.98 10.33; Si -2.96 0.98 10.33; Ni 1.13 0.62 -10.97; Si 1.81 -1.43 10.89; Ni -5.09 0.15 9.91; Si -0.14 5.01 -10.07; Ni -1.61 -0.71 11.26; Ni -1.65 -2.51 -11.00; Ni 1.11 2.50 11.23; Si -1.05 -4.77 -10.51; Si -3.76 -1.43 10.89; Ni -1.65 3.60 -11.00; Ni 1.11 -3.60 11.23; Ni -4.44 0.62 -10.97; Ni 3.96 -0.71 11.26; Si 1.72 2.84 -11.53; Si 1.72 -3.27 -11.53; Si -0.11 0.75 12.16; Si 2.67 -0.79 -11.89; Si -1.05 -2.97 11.85; Si -2.90 -0.79 -11.89; Si -1.05 3.14 11.85; Ni 0.46 -1.54 -12.30; Ni -2.34 1.43 -12.43; Ni 3.23 1.43 -12.43; Ni 0.46 4.57 -12.30; Si -0.11 -5.35 12.16"}, "run_times": ["relaxations with the learned potential PET-MAD, which propose the guest's sites, 4 runs (96 to 144 atoms): 107 to 275 s each on 16 vCPUs (AMD EPYC, Intel Xeon).", "r²SCAN relaxation, 25 runs (96 to 145 atoms): 110 to 383 s each on 8 vCPUs (AMD EPYC).", "r²SCAN single point, with a search for lower electronic states, in the DFT code, 3 runs (96 to 97 atoms): 454 to 654 s each on 8 vCPUs (AMD EPYC).", "PBEsol stresses of the perfect crystal, for its lattice, in the DFT code (8 atoms): 54 s on 16 vCPUs (AMD EPYC).", "PBEsol single point, with a search for lower electronic states, in the DFT code, 2 runs (96 to 97 atoms): 291 to 303 s each on 8 vCPUs (AMD EPYC).", "RPBE stresses of the perfect crystal, for its lattice, in the DFT code (8 atoms): 49 s on 16 vCPUs (AMD EPYC).", "RPBE single point, with a search for lower electronic states, in the DFT code, 2 runs (96 to 97 atoms): 293 s each on 8 vCPUs (AMD EPYC).", "r²SCAN single point, with a search for lower electronic states, in the DFT code, 5 runs (144 to 145 atoms): 35 to 54 s each on one H200.", "r²SCAN single point, with a search for lower electronic states, in the DFT code, 5 runs (145 atoms): 40 to 64 s each on one H100.", "PBEsol single point, with a search for lower electronic states, in the DFT code, 2 runs (145 atoms): 25 to 55 s each on one H100.", "PBEsol single point, with a search for lower electronic states, in the DFT code, 3 runs (144 to 145 atoms): 22 to 36 s each on one H200.", "RPBE single point, with a search for lower electronic states, in the DFT code, 4 runs (144 to 145 atoms): 21 to 30 s each on one H200.", "r²SCAN relaxation, 6 runs (144 to 145 atoms): 13 to 28 s each on one H200.", "r²SCAN relaxation, 3 runs (144 to 145 atoms): 14 to 18 s each on one H100.", "RPBE single point, with a search for lower electronic states, in the DFT code (145 atoms): 38 s on one H100."]}